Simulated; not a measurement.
{"formula": "Ti4ON3", "space_group": "Pm-3m", "property": "vacancy", "of": {"defect": "O vacancy", "charge": 0}, "method": {"name": "r²SCAN supercell, relaxed in a fixed cell", "program": "dft", "known_error": "In 25 pure metals the vacancy's energy was 0.3 eV from the measured one on average and up to 1.1 eV off, and O's in twelve oxides 0.8 eV and up to 1.9; no alloy or metallic compound was checked, and of magnetic compounds only two oxides, whose O vacancies were 0.3 and 0.9 eV too high."}, "notes": ["It is in a supercell of 72 atoms that repeats every 9.5 Å.", "In the compound the chemical potential of O is at most its element's, and wherever it is lower, the vacancy costs less by as much."], "values": {"formation_energy_with_its_atom_put_in_its_element_eV": 4.58, "the_same_with_no_atom_moved_eV": 4.72, "element_as": "O₂ molecules", "change_of_net_moment_muB": 0.0}, "structure": {"cell": {"a": 4.238}, "sites": [["Ti", "1a", 0, 0, 0], ["Ti", "3c", 0, 0.5, 0.5], ["O", "1b", 0.5, 0.5, 0.5], ["N", "3d", 0.5, 0, 0]], "relaxed_in": "r²SCAN", "starting_structure": "an ordered model of a disordered alloy, made by putting other elements into a structure from the Materials Project or the Crystallography Open Database and relaxing it with the learned potential PET-OMat"}, "ground_state": {"method": "r²SCAN", "program": "dft", "energy_above_hull_meV_per_atom": 59, "magnetic_order": "none"}, "notes_on_the_results": {"notes": ["Relaxing moves the nearest atoms: 6 Ti by 0.07 Å inwards on average.", "The final run's finer k-points raised the vacancy's energy by 0.08 eV, which is included. A learned potential (PET-OMat) gave DFT its first guess, and found no other low minimum by pushing the atoms around this vacancy."]}, "run_times": {"this_property": ["The learned potential PET-OMat, relaxations of a supercell with a vacancy (71 atoms, 1 defect position): 54 s on 16 vCPUs (AMD EPYC).", "r²SCAN relaxation in a fixed cell, 2 runs (3×3×3 k-mesh): 21 s (71 atoms, 6 steps) and 26 s (72 atoms, 5 steps) on 16 vCPUs (AMD EPYC).", "r²SCAN single point, 5 runs: from 10 s (71 atoms, 3×3×3 k-mesh) to 68 s (71 atoms, 6×6×6 k-mesh) on 16 vCPUs (AMD EPYC), summing to 2.6 min.", "r²SCAN single point (8 atoms, 243 k-points): 13 s on 4 vCPUs (AMD EPYC).", "Together these used 70 vCPU-minutes.", "Its runs, timed or not, include those on the perfect crystal, but not any shared ones behind its element's energy."]}}